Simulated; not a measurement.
{"formula": "La2MgPt6B", "space_group": "R-3m", "property": "relaxed structure and formation energy", "method": {"name": "r²SCAN", "program": "our DFT code", "known_error": "On alloys and other crystals with few anions or none in our tests, it missed measured formation enthalpies by 0.05 eV per atom and volumes by 1.5% on average. Its competing phases and elements may have used any of our builds. Put on one zero, their energies agreed within 0.13 meV per atom in nine of ten, but about one magnetic run in fifty ended in another state."}, "notes": ["The values with spin–orbit coupling rest on a further run, with no atom moved. All the others leave it out. In our tests on six compounds, our DFT code and VASP differed by 0.01 eV per atom on average in the coupling's effect on the formation energy.", "The hull is built from a list of measured and predicted phases of these elements, in the same method. Most of those were relaxed by a learned potential and then loosely by DFT, which in a few left the potential's cell as it was.", "In our tests the cohesive energies of 22 transition metals missed by 0.4 eV per atom on average, and a compound carries its elements' errors in proportion.", "The states at the Fermi level are averaged over about 0.1 eV.", "Our list of phases has no other structure of this formula, so none was compared."], "structure": {"cell": {"a": 5.73, "c": 19.931}, "sites": [["La", "6c", 0, 0, 0.2816], ["Mg", "3a", 0, 0, 0], ["Pt", "18h", 0.1598, 0.8402, 0.1053], ["B", "3b", 0, 0, 0.5]], "relaxed_in": "r²SCAN", "before_relaxation": {"source": "a calculated one from the Alexandria database", "space_group": "R-3m", "cell": {"a": 5.769, "c": 20.056}, "sites": [["La", "6c", 0, 0, 0.2808], ["Mg", "3a", 0, 0, 0], ["Pt", "18h", 0.1602, 0.8398, 0.105], ["B", "3b", 0, 0, 0.5]]}}, "values": {"formation_energy_eV_per_atom": -0.948, "energy_above_hull_meV_per_atom": 76, "cohesive_energy_eV_per_atom": 5.93, "band_gap_eV": 0.0, "states_at_fermi_level_per_eV_per_atom": 0.29, "unenhanced_sommerfeld_coefficient_mJ_per_K2_per_mol_of_atoms": 0.68, "density_g_per_cm3": 13.04, "volume_Å3_per_atom": 18.89, "magnetic_order": "none", "formation_energy_with_spin_orbit_eV_per_atom": -0.911, "band_gap_with_spin_orbit_eV": 0.0, "states_at_fermi_level_with_spin_orbit_per_eV_per_atom": 0.3, "dimensions_of_bonding": 3, "is_polar": false, "nearest_neighbours_Å": {"Pt–B": 2.11, "Mg–Pt": 2.63, "La–Pt": 3.06}, "neighbours": {"La": "12 Pt (6 at 3.06, 3 at 3.57 and 3 at 3.86 Å), 3 Mg at 3.47 Å and 3 La at 3.90 Å", "Mg": "6 Pt at 2.63 Å and 6 La at 3.47 Å [icosahedron]", "Pt": "1 B at 2.11 Å, 1 Mg at 2.63 Å, 6 Pt (2 at 2.75, 2 at 2.98 and 2 at 2.99 Å) and 3 La (2 at 3.06 and 1 at 3.57 Å)", "B": "6 Pt at 2.11 Å [BPt₆ octahedron]"}, "lowest_mixture_of_other_formulas": [{"formula": "LaPt3B", "space_group": "P4mm", "share_of_atoms": 0.357, "formation_energy_eV_per_atom": -0.98, "structure_is_by_analogy": true}, {"formula": "La7Pt16", "space_group": "I-42m", "share_of_atoms": 0.329, "formation_energy_eV_per_atom": -1.148, "structure_is_by_analogy": true}, {"formula": "MgPt", "space_group": "P4/mmm", "share_of_atoms": 0.2, "formation_energy_eV_per_atom": -0.912, "structure_is_by_analogy": true}, {"formula": "LaPt2B", "space_group": "P6_222", "share_of_atoms": 0.114, "formation_energy_eV_per_atom": -1.006, "structure_is_from": "the Materials Project"}], "energy_above_that_mixture_meV_per_atom": 76}, "notes_on_the_results": {"notes": ["DFT reaches this structure both by itself and after a learned potential has taken the relaxation's first steps. No distortion of lower symmetry was looked for, except any that an order of spins or orbitals brings, so the crystal may be unstable against one.", "The formation energy is relative to double hcp La, hcp Mg, fcc Pt and α-rhombohedral B.", "No lower state came from starting with parallel spins."]}, "run_times": {"relaxation_and_ground_state": ["The learned potential PET-MAD, first guess at the structure, which DFT may not use (10 atoms): 15 s on 4 vCPUs (AMD EPYC).", "Our DFT code, r²SCAN single point, 6 runs (10 atoms): from 9 s (196 k-points, light settings) to 18 s (675 k-points) on 4 vCPUs (AMD EPYC), summing to 76 s.", "Our DFT code, r²SCAN relaxation (10 atoms, 245 k-points, 7 steps): 11 s on 16 vCPUs (AMD EPYC).", "Our DFT code, r²SCAN relaxation (10 atoms, 108 k-points, 4 steps): 13 s on 4 vCPUs (AMD EPYC).", "Our DFT code, r²SCAN single point with band energies (10 atoms, 245 k-points, bands at 154 k-points): 12 s on 16 vCPUs (AMD EPYC).", "Our DFT code, r²SCAN single point with density of states (10 atoms, 108 k-points, 864-point k-mesh for the density of states): 15 s on 4 vCPUs (AMD EPYC).", "Our DFT code, r²SCAN+SOC single point with density of states (10 atoms, 108 k-points, 864-point k-mesh for the density of states): 22 s on 16 vCPUs (AMD EPYC).", "Together these used 20 vCPU-minutes."]}}